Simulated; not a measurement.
{"formula": "La2MnPt3Si4", "space_group": "P-4m2", "property": "Bader charges", "method": {"name": "r²SCAN, with Bader's analysis of the density", "program": "our DFT code", "known_error": "In our tests on over 100 crystals, our DFT code's and VASP's mean charges of an element differed by 0.01 e in the median, and by about 0.3 e at most, in perchlorates, where our DFT code's match a calculation with all the electrons."}, "notes": ["Sites are numbered by element in the order of the structure's list, and are given only where an element's atoms differ by 0.05 e or more.", "A Bader charge is not an oxidation state: in a salt it's usually smaller, and in an alloy it also counts how the atoms share the space.", "Our own script averages the atoms' charges, and gives any maximum of the density on a bond between two like atoms of a non-metal or metalloid to those atoms.", "Electrons between the atoms, as in an electride, count as an atom's unless the density has a maximum there.", "The values leave out spin–orbit coupling.", "The remaining notes are on the crystal's structure and ground state.", "r²SCAN can give a metal moments that are too large, or that the real one lacks, and can choose the wrong order."], "caution": "The crystal's structure or ground state is in some doubt; see the notes after the results.", "values": {"mean_charges_e": {"La": 1.6, "Mn": 0.55, "Pt": -1.79, "Si": 0.4}, "charges_of_unlike_sites_e": {"Pt1": -1.43, "Pt2": -1.97, "Si1": 0.93, "Si2": 0.94, "Si3": -0.12}, "mean_basin_volumes_Å3": {"La": 20.2, "Mn": 13.4, "Pt": 24.2, "Si": 14.2}}, "structure": {"cell": {"a": 4.238, "c": 10.215}, "sites": [["La", "2g", 0, 0.5, 0.2553], ["Mn", "1a", 0, 0, 0], ["Pt", "1b", 0.5, 0.5, 0], ["Pt", "2g", 0, 0.5, 0.6182], ["Si", "1c", 0.5, 0.5, 0.5], ["Si", "1d", 0, 0, 0.5], ["Si", "2g", 0, 0.5, 0.8627]], "relaxed_in": "r²SCAN", "starting_structure": "a calculated one from the Alexandria database"}, "ground_state": {"method": "r²SCAN", "program": "our DFT code", "energy_above_hull_meV_per_atom": 0, "magnetic_order": "antiferromagnetic"}, "notes_on_the_results": {"notes": ["The remaining notes are on the crystal's structure and ground state.", "In its magnetic order, a distortion shifts atoms by up to 0.01 Å, which is averaged out in the structure that is given."]}, "run_times": {"this_property": ["Our DFT code, r²SCAN single point with Bader charges (20 atoms, 240 k-points, spin-polarised): 61 s on 16 vCPUs (AMD EPYC)."]}}